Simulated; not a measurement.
{"formula": "Ag3NiF7", "space_group": "C2/m", "property": "relaxed structure and formation energy", "method": {"name": "r²SCAN+U (U = 2.4 eV on Ni)", "program": "dft", "known_error": "On oxides and halides with a U in our tests, it missed measured formation enthalpies by 0.03 eV per atom and volumes by 1% on average. Its competing phases and elements may have used any of our builds. Put on one zero, their energies agreed within 0.13 meV per atom in nine of ten, but about one magnetic run in fifty ended in another state."}, "notes": ["The hull is built from a list of measured and predicted phases of these elements, in the same method. Most of those were relaxed by a learned potential and then loosely by DFT, which in a few left the potential's cell as it was.", "The energies of the metals with a U, and of O₂, F₂ and Cl₂, each have a shift that is fitted to measured formation enthalpies.", "In our tests on fluorides of Cr and Co, the method favoured the metal's higher valence by about 0.2 eV per metal atom, which bears on the energy above the hull.", "A label such as Ag1 counts that element's sites, in the structure's order.", "The formation energy is relative to fcc Ag, Ni's fitted energy and F₂'s fitted energy.", "Our list of phases has no other structure of this formula, so none was compared.", "Its gap is called direct or indirect in the zone of the magnetic cell, which is 4 times as large as the crystal's primitive cell and folds its bands.", "r²SCAN+U can choose the wrong magnetic order, or give one to a crystal that really has none."], "caution": "Some of these results are doubtful; see the notes after them.", "structure": {"cell": {"a": 7.875, "b": 6.911, "c": 6.232, "beta": 119.62}, "sites": [["Ag", "2a", 0, 0, 0], ["Ag", "4h", 0, 0.3045, 0.5], ["Ni", "2b", 0, 0.5, 0], ["F", "2c", 0, 0, 0.5], ["F", "4i", 0.2868, 0, 0.0803], ["F", "8j", 0.1112, 0.2891, 0.2467]], "relaxed_in": "r²SCAN+U (U = 2.4 eV on Ni)", "before_relaxation": {"source": "a calculated one from the Alexandria database", "space_group": "C2/m", "cell": {"a": 7.994, "b": 7.122, "c": 6.241, "beta": 117.43}, "sites": [["Ag", "2a", 0, 0, 0], ["Ag", "4h", 0, 0.3007, 0.5], ["Ni", "2b", 0, 0.5, 0], ["F", "2c", 0, 0, 0.5], ["F", "4i", 0.2965, 0, 0.1104], ["F", "8j", 0.1108, 0.2932, 0.2469]]}}, "values": {"formation_energy_eV_per_atom": -1.525, "energy_above_hull_meV_per_atom": 55, "band_gap_eV": 0.05, "gap_is_direct": false, "least_direct_gap_eV": 0.13, "density_g_per_cm3": 5.8, "volume_Å3_per_atom": 13.4, "magnetic_order": "antiferromagnetic", "kind_of_order_is_decided_in_this_method": true, "net_moment_μB_per_formula_unit": 0.0, "dimensions_of_bonding": 3, "is_polar": false, "nearest_neighbours_Å": {"Ni–F": 1.97, "Ag–F": 2.06}, "neighbours": {"Ag1": "6 F (2 at 2.06 and 4 at 2.41 Å, the nearest two 180° apart)", "Ag2": "7 F (3 at 2.10 to 2.15 and 4 at 2.67 to 2.74 Å) and 1 Ag at 2.70 Å", "Ni": "6 F (2 at 1.97 and 4 at 1.98 Å) [NiF₆ octahedron, angles 85 to 95°]", "F1": "2 Ag at 2.10 Å (180° apart)", "F2": "1 Ni at 1.97 Å and 3 Ag (1 at 2.06 and 2 at 2.67 Å)", "F3": "1 Ni at 1.98 Å and 3 Ag (1 at 2.15, 1 at 2.41 and 1 at 2.74 Å)"}, "shortest_distances_of_other_pairs_Å": {"Ag–Ni": 3.4}, "lowest_mixture_of_other_formulas": [{"formula": "AgF2", "space_group": "Pbca", "share_of_atoms": 0.545, "formation_energy_eV_per_atom": -1.342, "structure_is_from": "the Materials Project"}, {"formula": "AgNiF3", "space_group": "I4/mcm", "share_of_atoms": 0.455, "formation_energy_eV_per_atom": -1.866, "structure_is_from": "our own calculations"}], "energy_above_that_mixture_meV_per_atom": 55}, "notes_on_the_results": {"notes": ["A learned potential took the relaxation's first steps, and DFT finished it. Its relaxation looked for no distortion of lower symmetry, except any that an order of spins or orbitals brings. A separate calculation of its harmonic phonons, in the same method, gave an imaginary mode. That may mean that the crystal would distort at 0 K, but in a metal or a magnet it can also be only an error of that calculation. These values are for the structure as given.", "Through its 6 F, Ag1 shares edges with 4 Ag and 2 Ni, and corners with 4 Ag (Ag–F–Ag 111°) and 2 Ni. Through its 7 F, Ag2 shares edges with 5 Ag and 2 Ni, and corners with 3 Ag and 2 Ni. Through its 6 F, Ni shares edges with 6 Ag, and corners with 6 Ag.", "The relaxed crystal is itself among the listed phases, one from Alexandria.", "Occupations of the d shells' natural orbitals, out of 1 for each spin, with U = 2.4 eV on Ni: Ni, majority 1.00 × 3, 0.99, 0.96 and minority 1.00 × 2, 0.99, 0.12, 0.11.", "The electrons with a U may settle in several states, and this is the lowest that a search found in this cell.", "The crystal has moments on Ag, which has no U, and in our tests on such compounds so narrow a gap in r²SCAN+U was typically a seventh of HSE06's."]}, "run_times": {"relaxation_and_ground_state": ["The learned potential PET-OMat, first guess at the structure, which DFT may not use (11 atoms): 9 s on 4 vCPUs (AMD EPYC).", "r²SCAN+U single point, 14 runs (11 atoms): from 11 s (147 k-points, light settings) to 33 s (147 k-points, spin-polarised, light settings) on 4 vCPUs (AMD EPYC), summing to 4.8 min.", "r²SCAN+U single point, 16 runs (spin-polarised): from 10 s (22 atoms, 72 k-points, light settings) to 88 s (44 atoms, 168 k-points) on 16 vCPUs (AMD EPYC), summing to 7.3 min.", "r²SCAN+U search for the lowest filling of the orbitals, 2 runs (spin-polarised, light settings): 29 s (11 atoms, 18 k-points) and 52 s (44 atoms, 6 k-points) on 4 vCPUs (AMD EPYC).", "r²SCAN+U relaxation, 4 runs (spin-polarised): from 23 s (11 atoms, 245 k-points, 7 steps) to 2.3 min (44 atoms, 72 k-points, 6 steps) on 16 vCPUs (AMD EPYC), summing to 4.1 min.", "r²SCAN+U single point with band energies, 5 runs (44 atoms, 168 k-points, spin-polarised): from 1.8 min (bands at 10 k-points) to 3.2 min (bands at 147 k-points) on 16 vCPUs (AMD EPYC), summing to 12 min.", "Together these used 6.6 vCPU-hours."]}}